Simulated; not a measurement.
{"formula": "BiSbTe3", "space_group": "P2/m", "property": "point defect", "of": {"defect": "Mn on Sb's site"}, "method": {"name": "r²SCAN+rVV10 supercell at one k-point, searched from several starting structures in PBEsol, corrected for its size, and set against HSE06's band edges, with the energies of the states that are stable or nearly so from a larger supercell of 100 atoms", "program": "VASP 6.6.1, with our DFT code for the band edges and the permittivity, and pydefect 0.10.1 for the correction", "known_error": "Twenty-nine levels of Ti to Cu, nearly all in tetrahedral semiconductors, were 0.2 eV from measured ones on average, but both in gaps of over 3.5 eV were 0.8 too high; formation energies were 0.5 eV off for Schottky and Frenkel pairs, nearly all in halides, and a like calculation of neutral oxygen vacancies was 0.8 eV off; those tests had no larger supercell."}, "notes": ["Where Mn has a partly filled d or f shell, its levels are less sure, since r²SCAN misplaces such a shell.", "Only the nearest neighbours are listed, so longer bonds may be left out.", "The remaining notes are on the crystal's structure and ground state.", "The ground state's two gaps alone don't show whether spin–orbit coupling has inverted the bands.", "Without spin–orbit coupling, the gap in r²SCAN+rVV10 of a compound of Pb, Bi or Po can be far wider than the real one, as it is in PbTe and Bi₂Te₃.", "With spin–orbit coupling a gap in r²SCAN+rVV10 is usually too narrow, unless the bands are inverted, so it needn't be nearer the real one than the gap without."], "caution": "Some of these results are doubtful; see the notes after them.", "structure": {"cell": {"a": 7.521, "b": 4.338, "c": 10.715, "beta": 103.49}, "sites": [["Bi", "2m", 0.3964, 0, 0.1946], ["Sb", "2n", 0.1015, 0.5, 0.8087], ["Te", "1a", 0, 0, 0], ["Te", "1e", 0.5, 0.5, 0], ["Te", "2m", 0.207, 0, 0.6467], ["Te", "2n", 0.2762, 0.5, 0.3593]], "relaxed_in": "r²SCAN+rVV10", "starting_structure": "an ordered model of a disordered alloy, made by putting other elements into a structure from the Materials Project or the Crystallography Open Database and relaxing it with the learned potential PET-OMat"}, "values": {"host_band_gap_eV": 0.63, "stable_charges": [0, -1], "further_charges_may_be_stable": true, "transition_levels": [{"charges": "0/-1", "above_valence_band_eV": null, "below_conduction_band_eV": null}], "formation_energy_with_fermi_level_at_valence_band_top_eV": {"0": null, "-1": 0.44}, "formation_energy_with_fermi_level_in_mid_gap_eV": 0.12, "growth_for_these_energies": {"favours_the_defect": "most", "chemical_potentials_from_elements_at_0_K_eV": {"Mn": -1.06, "Sb": -0.22}, "in_equilibrium_with": ["solid Bi₂Te₃ from the Materials Project", "solid MnTe from our own calculations", "solid MnTe₂ from the Materials Project"]}, "unpaired_electrons": {"-1": 5}}, "ground_state": {"method": "r²SCAN+rVV10", "program": "our DFT code", "energy_above_hull_meV_per_atom": 0, "magnetic_order": "none"}, "notes_on_the_results": {"notes": ["Charges from +4 to −2 were calculated, in a supercell of 50 atoms whose images lie 11.5 Å apart. There, at one mean-value k-point, away from Γ, VASP relaxed 58 defect structures with PBEsol, and then, with r²SCAN+rVV10, the best at each charge that the defect held. A relaxation stops, often at its first step in the second functional, once it is predicted to gain under 4 meV more in the first or 8 meV in the second, and that gain is counted. One that runs out of steps may have up to 50 meV left. The size correction (after Kumagai and Oba) uses a static permittivity of 23 to 154 by axis, from our DFT code's perturbation theory with r²SCAN. That functional gives this crystal a direct gap of only 0.49 eV, so the permittivity is a rough one, from a coarse k-mesh that avoids the points of high symmetry.", "Aligned by the mean electrostatic potential, HSE06's valence-band top lies 0.14 eV below r²SCAN+rVV10's, and its conduction-band bottom 0.04 eV above r²SCAN+rVV10's, whose gap is 0.46 eV with the supercell's settings. These values leave out spin–orbit coupling, which narrows the ground state's gap by 0.37 eV. Unless it is said below, a deep level stays put while those edges move, so its depth changes by that edge's shift.", "With r²SCAN+rVV10, VASP also relaxed the states that are stable or nearly so in a larger supercell, of 100 atoms whose images lie 15.1 Å apart, and corrected them likewise. That changed their energies by +0.18 eV at 0 and +0.05 eV at −1. The results include those changes, while the structures and any other state's energy are the first cell's. Counting from the valence-band top, the first cell alone gave (0/−1) not settled.", "The level (0/−1) isn't given: a further hole may well be held like the one before it, but this method can't show how deeply. It isn't known whether the defect can turn positive.", "At a charge of −1, with five unpaired electrons and 96% of the atoms' spin on one Mn, it has 6 Te at 2.89 to 3.15 Å, where Sb had 6 Te at 2.99 to 3.21 Å.", "These further numbers aren't settled. By r²SCAN+rVV10's own states, at +4, +2, +1, 0, −1 and −2, (0/−1) lies 0.29 eV inside the valence band. A carrier in a wide orbital is counted from its band edge there, and moves with it from r²SCAN to HSE06. The energy of so spread a hole depends on the cell. At its one k-point, the perfect crystal's highest filled level lies 0.21 eV below the valence-band top.", "These numbers aren't settled, and are only for information. With the Fermi level at the valence-band top, the formation energy came out at 0.44 eV or less at a charge of 0. A bound isn't a run's energy, but that of the next charge with a weakly bound carrier added.", "With the Fermi level at the valence-band top, the formation energy is 3.34 eV at a charge of +4, 3.06 eV at +2 and 3.81 eV at −2. By these runs those charges are never stable, and in a larger cell the defect may not keep them.", "Elemental Mn is taken as antiferromagnetic, body-centred cubic δ-Mn. That came out below α-Mn, the real form at room temperature, in the collinear magnetic orders that we calculated. With the Fermi level less than 0.19 eV below the conduction-band bottom its energy is below zero, so it would form until it had pushed the Fermi level back."]}, "run_times": {"this_property": ["Our DFT code, r²SCAN single point, 2 runs (10 atoms): 9 s (30 k-points) and 19 s (120 k-points) on 4 vCPUs (AMD EPYC).", "Our DFT code, r²SCAN single point with band energies (10 atoms, 72 k-points, bands at 124 k-points): 15 s on 16 vCPUs (AMD EPYC).", "Our DFT code, r²SCAN single point with band energies, 3 runs (10 atoms): from 14 s (70 k-points, bands at 4 k-points) to 20 s (72 k-points, bands at 33 k-points) on 4 vCPUs (AMD EPYC), summing to 49 s.", "Our DFT code, HSE06 single point with band energies (10 atoms, 50 k-points, bands at 7 k-points): 4.8 min on 16 vCPUs (AMD EPYC).", "Our DFT code, r²SCAN DFPT permittivity and Born charges with their ground state (10 atoms, 30 k-points): 2.0 min on 16 vCPUs (AMD EPYC).", "Our DFT code, r²SCAN DFPT Γ-point phonons with their ground state (10 atoms, 30 k-points): 6.3 min on 16 vCPUs (AMD EPYC).", "pydefect, finite-size charge corrections, 51 runs: 2 to 4 s each on 4 vCPUs, summing to 2.5 min.", "Its runs, timed or not, include those on the perfect crystal, and any on an element, but not those behind its hull of competing phases."]}}